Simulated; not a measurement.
{"formula": "SrCa2Ga2Si2", "space_group": "Immm", "property": "electric field gradients and quadrupole couplings", "method": {"name": "r²SCAN", "program": "dft", "known_error": "In our tests on 74 crystals, 83 quadrupole couplings of various elements lay typically 10% from the measured ones, and within 25% four times in five, though small ones can be far off."}, "notes": ["The gradients are for atoms at rest. Vzz is the tensor's principal value of largest size. A coupling is the size of eQVzz/h, for the isotope's tabulated quadrupole moment Q (Stone, IAEA, INDC(NDS)-0833, 2021)."], "caution": "Some of these results are doubtful; see the notes after them.", "values": {"sites": {"Sr": {"Vzz_1e21_V_per_m2": -3.41, "asymmetry": 0.36, "isotope": "87Sr", "quadrupole_coupling_size_MHz": 25.1, "highest_NQR_line_MHz": 4.15}, "Ca": {"Vzz_1e21_V_per_m2": -0.47, "asymmetry": 0.7, "isotope": "43Ca", "quadrupole_coupling_size_MHz": 0.468, "highest_NQR_line_MHz": 0.095}, "Ga": {"Vzz_1e21_V_per_m2": 2.31, "asymmetry": 0.44, "Vzz_axis": "along b", "isotope": "69Ga", "quadrupole_coupling_size_MHz": 9.54, "highest_NQR_line_MHz": 4.92}, "Si": {"Vzz_1e21_V_per_m2": 1.37, "asymmetry": 0.48}}}, "structure": {"cell": {"a": 4.087, "b": 4.614, "c": 18.236}, "sites": [["Sr", "2a", 0, 0, 0], ["Ca", "4j", 0.5, 0, 0.1853], ["Ga", "4i", 0, 0, 0.4319], ["Si", "4j", 0.5, 0, 0.3564]], "relaxed_in": "r²SCAN", "starting_structure": "a calculated one, made by putting other elements into a structure from the Materials Project or the Crystallography Open Database and relaxing it with the learned potential PET-OMat"}, "ground_state": {"method": "r²SCAN", "program": "dft", "energy_above_hull_meV_per_atom": 0, "magnetic_order": "none"}, "notes_on_the_results": {"notes": ["By Löwdin's projections, Ga's p orbital along the axis of Vzz holds 0.87 electrons, and the two across it 0.75 each on average. These counts move charge from anions to cations, so they compare only between sites with like neighbours, and to about 0.03 electron. In our tests an imbalance of under 0.2 electron followed the gradient poorly.", "At Sr, Ca and Si, a coarser mesh of k-points may change the gradient by up to a quarter, or by 0.04 × 10²¹ V/m² where it is small."]}, "run_times": {"this_property": ["r²SCAN single point with electric field gradients, 2 runs (7 atoms): 9 s (1,296 k-points) and 15 s (2,688 k-points) on 16 vCPUs (AMD EPYC).", "r²SCAN single point (7 atoms, 512 k-points): 24 s on 4 vCPUs (AMD EPYC).", "Together these used 8.0 vCPU-minutes."]}}